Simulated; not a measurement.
{"material": "amorphous HfSiO₄", "defect": "Nb in place of Hf", "method": "These results are calculated by density functional theory, in the hybrid HSE06 unless a key names another functional. The film is modelled by 6 periodic cells, with no surface, which were chosen from 8 for a low energy, a wide gap and few dangling bonds. First the learned potential PET-MAD-S 1.6 quenched them from the melt at about 70 K/ps, with springs to keep hot anions from pairing. r²SCAN then aged each by keeping whichever of over 100 local disturbances lowered it, and r²SCAN+rVV10 relaxed it to zero stress. Plain r²SCAN then relaxed its atoms once more. Each site is a random Hf atom of a cell. The film only relaxes about the defect, and isn't melted or annealed with it, so an impurity that was there during growth may be bonded otherwise. Our plane-wave PAW DFT code relaxed each charge at fixed volume and spin, first in r²SCAN (500 eV) from distorted starts and from the neighbouring charges' structures, and then in HSE06 (450 eV) from the best of those, at Γ. Spin–orbit coupling and zero-point motion are left out. Charged cells have Kumagai and Oba's correction, and vertical levels that of Gake et al., both in our own code, with the film's dielectric constants from perturbation theory in r²SCAN, at Γ in one to three of its cells.", "known_error": "In our tests, mostly on vacancies, H and main-group guests in oxides and nitrides, a site's thermodynamic level in HSE06 moved by 0.05 eV in VASP at the same structures (root mean square), by 0.2 in a cell four times as large, and by 0.2 with 60% more starts, which moved a mean of six sites by 0.1. Most hardly moved, and a few by 1 eV or more. Those starts moved HSE06's vertical levels by 0.4 eV, and formation energies in both HSE06 and r²SCAN by 0.2, apart from two sites in Si₃N₄. Where we compared them, HSE06's gaps of such cells lay from about 1.5 eV under measured ones (SiO₂ and AlN) to about 1 over (Nb₂O₅), so whether a level near an edge is in a real film's gap isn't settled.", "check_against_measurements": "In HSE06, eleven vertical levels in amorphous oxides were 0.9 eV from measured absorption, photoemission and detrapping energies (root mean square), which misses our bar of 0.6, though an absorption also has the attraction that these leave out. The error in a change was 1.2 eV, against 2.1 for predicting none. HSE06's thermodynamic levels in two silicate glasses failed against redox potentials in melts: under 80% of pairs were in order, and changes were worse than predicting none. A melt compensates each charge and these cells don't, and the errors follow the defect's charge, by about 1 eV for each unit.", "definitions": "A level is the Fermi level at which two relaxed charges are equal in energy, whatever barrier lies between them. A vertical level keeps the atoms of its first charge, and has no attraction between electron and hole. Each method's edges are its own highest filled and lowest empty levels of the same cell with nothing added. They can be tail states, and they and the film's own traps can lie on the miscoordinated atoms that a fast quench leaves. U is the level at which a charge gains an electron less that at which it loses one. It is given only at sites where every carrier is on or beside the defect, and the spin on the Nb changes in both steps with no bond between anions made or broken, so its mean needn't be the difference of the mean levels. A carrier counts as spread if under about half of it lies in a sphere of 15 atoms' volume. So small a cell can't hold a shallow, hydrogen-like state. A state with no unpaired electron is spin-restricted. Each method has its own state of each charge, which is the lowest that it found, except that one with a spread carrier has to be 0.7 eV lower to count, and one with a carrier trapped elsewhere 0.5 eV. Charges that weren't tried can be lower, as the film itself can trap further carriers. A bond is any contact within 0.45 Å of the covalent radii's sum that no third atom bridges at over 80°. Formation energies have the Fermi level at the method's own valence edge, and exchange atoms with bcc Nb and hcp Hf. They leave out what the glass itself gained, where undoing the defect shows a gain. If the Nb held all the change, its formal valence would be the charge plus 4. An atom's spin or share is that in its Voronoi cell.", "charges_tried": ["+1", "0", "−1"], "site": "5 of 6", "place_angstrom": [6.43, 8.06, 6.2], "bonds_of_the_Hf_that_was_there_in_r2scan": "O at 1.92, O at 2.05, O at 2.06, O at 2.15, O at 2.16, O at 2.28 Å", "the_host_cells_atoms_by_number_of_bonds_in_r2scan": {"Hf": {"5": 5, "6": 9, "7": 4}, "O": {"2": 40, "3": 29, "4": 3}, "Si": {"4": 18}}, "structure_before_relaxing_made_from_the_r2scan_host": {"lattice_angstrom": [[11.917, 0.089, -0.048], [0.1, 10.959, -0.023], [-0.044, -0.022, 11.707]], "positions_angstrom": {"Hf1": [8.77, 1.28, 11.3], "Hf2": [3.52, 7.93, 1.06], "Hf3": [5.63, 10.28, 0.23], "Hf4": [7.26, 10.35, 9.0], "Hf5": [11.68, 1.98, 4.82], "Hf6": [3.83, 9.63, 4.35], "Hf7": [4.87, 8.41, 9.19], "Hf8": [7.52, 6.52, 8.94], "Hf9": [10.15, 3.34, 2.2], "Hf10": [7.11, 8.44, 2.9], "Hf11": [7.24, 3.29, 9.19], "Hf12": [11.33, 5.19, 5.19], "Hf13": [0.29, 3.2, 10.49], "Hf14": [1.76, 10.79, 9.39], "Hf15": [8.92, 8.49, 11.28], "Hf16": [0.06, 0.48, 0.44], "Hf17": [10.35, 4.05, 7.98], "O18": [3.36, 3.97, 8.41], "O19": [3.06, 6.53, 9.05], "O20": [10.43, 0.71, 10.25], "O21": [10.52, 1.32, 3.08], "O22": [12.01, 10.23, 8.63], "O23": [5.75, 6.94, 8.07], "O24": [9.33, 9.65, 9.22], "O25": [10.73, 4.71, 10.14], "O26": [1.11, 6.04, 4.98], "O27": [8.04, 8.33, 4.79], "O28": [8.25, 10.84, 2.82], "O29": [1.53, 7.56, 7.08], "O30": [10.36, 8.79, 5.96], "O31": [9.82, 6.41, 4.9], "O32": [5.85, 2.89, 10.71], "O33": [8.52, 4.91, 8.46], "O34": [10.9, 3.3, 6.06], "O35": [6.68, 6.6, 2.67], "O36": [0.69, 7.6, 9.62], "O37": [2.1, 0.93, 7.92], "O38": [6.04, 6.36, 5.38], "O39": [10.88, 8.17, 11.49], "O40": [10.05, 0.55, 7.5], "O41": [5.52, 9.01, 1.8], "O42": [1.62, 1.9, 5.44], "O43": [7.21, 8.32, 9.88], "O44": [6.12, 0.85, 1.35], "O45": [4.07, 4.96, 10.86], "O46": [11.17, 2.48, 0.46], "O47": [8.79, 6.39, 10.75], "O48": [5.72, 9.12, 4.58], "O49": [7.51, 0.25, 7.24], "O50": [1.34, 0.48, 1.91], "O51": [11.59, 3.72, 3.56], "O52": [8.39, 8.41, 1.4], "O53": [8.7, 1.75, 5.4], "O54": [8.72, 2.66, 7.79], "O55": [5.89, 9.38, 7.68], "O56": [8.45, 2.06, 1.49], "O57": [3.17, 10.62, 5.87], "O58": [5.26, 4.59, 3.55], "O59": [1.71, 7.49, 0.34], "O60": [3.64, 10.64, 0.53], "O61": [10.53, 9.63, 3.43], "O62": [11.61, 11.06, 5.31], "O63": [3.98, 2.03, 6.62], "O64": [7.8, 10.4, 11.31], "O65": [11.17, 5.58, 7.12], "O66": [5.84, 3.29, 7.88], "O67": [8.3, 7.44, 7.07], "O68": [1.64, 4.57, 10.28], "O69": [4.63, 8.21, 11.17], "O70": [11.74, 2.81, 8.69], "O71": [3.7, 0.37, 3.22], "O72": [0.91, 9.76, 11.18], "O73": [3.19, 7.84, 5.03], "O74": [5.96, 4.7, 0.99], "O75": [5.39, 10.35, 9.91], "O76": [4.39, 4.5, 6.05], "O77": [10.21, 10.81, 1.0], "O78": [7.63, 1.3, 9.68], "O79": [8.87, 3.71, 3.67], "O80": [2.84, 9.01, 8.9], "O81": [6.82, 2.05, 3.62], "O82": [2.78, 9.19, 2.49], "O83": [6.51, 5.19, 10.09], "O84": [8.66, 3.46, 10.85], "O85": [9.91, 4.9, 1.0], "O86": [6.94, 3.88, 5.46], "O87": [0.75, 8.63, 4.77], "O88": [1.23, 1.33, 10.74], "O89": [4.13, 6.35, 1.94], "Si90": [8.7, 1.27, 6.96], "Si91": [7.29, 1.24, 2.34], "Si92": [7.84, 2.89, 4.58], "Si93": [0.51, 8.15, 11.15], "Si94": [2.66, 1.13, 6.41], "Si95": [5.55, 4.38, 11.16], "Si96": [5.65, 4.84, 5.11], "Si97": [10.5, 10.73, 8.84], "Si98": [9.23, 7.66, 5.71], "Si99": [9.9, 10.86, 2.62], "Si100": [9.46, 4.92, 11.15], "Si101": [11.31, 9.56, 4.89], "Si102": [1.93, 7.63, 8.61], "Si103": [4.38, 3.44, 7.26], "Si104": [5.5, 5.56, 2.29], "Si105": [2.92, 10.8, 1.99], "Si106": [3.04, 4.97, 9.63], "Si107": [1.69, 7.47, 5.45], "Nb108": [6.43, 8.06, 6.2]}}, "gap_in_hse06_ev": 5.92, "gap_in_r2scan_ev": 4.71, "levels": [{"charges": "+1/0", "above_valence_edge_in_hse06_ev": 3.82, "below_conduction_edge_in_hse06_ev": 2.1, "above_valence_edge_in_r2scan_ev": 3.06}, {"charges": "0/−1", "above_valence_edge_in_hse06_ev": 4.78, "below_conduction_edge_in_hse06_ev": 1.14, "above_valence_edge_in_r2scan_ev": 3.95}], "vertical_levels": [{"from_charge": "+1", "to_charge": "0", "above_valence_edge_in_hse06_ev": 5.02, "below_conduction_edge_in_hse06_ev": 0.9}, {"from_charge": "0", "to_charge": "+1", "above_valence_edge_in_hse06_ev": 2.55, "below_conduction_edge_in_hse06_ev": 3.37}, {"from_charge": "0", "to_charge": "−1", "above_valence_edge_in_hse06_ev": 5.79, "below_conduction_edge_in_hse06_ev": 0.13}, {"from_charge": "−1", "to_charge": "0", "above_valence_edge_in_hse06_ev": 3.62, "below_conduction_edge_in_hse06_ev": 2.3}], "u_by_charge_in_hse06_ev": {"0": 0.96}, "states_in_hse06": [{"charge": "+1", "unpaired_electrons": 0, "lowest_of_the_charges_tried_at_fermi_levels": "below 3.82 eV", "formation_energy_in_r2scan_ev": 0.32, "correction_included_in_hse06_ev": 0.08, "bonds_of_the_added_Nb": "O at 1.84, O at 1.92, O at 1.94, O at 2.06, O at 2.09, O at 2.18 Å", "unpaired_electrons_tried_in_either_method": [0], "starts": {"HSE06": 1, "r²SCAN": 7}, "largest_force_ev_per_angstrom": 0.039, "relaxed_positions_of_atoms_that_moved_over_0.15_angstrom": {"O48": [5.7, 9.01, 4.73], "O55": [5.94, 9.29, 7.57]}}, {"charge": "0", "unpaired_electrons": 1, "carriers": "on or beside the defect", "lowest_of_the_charges_tried_at_fermi_levels": "above 3.82 eV and below 4.78 eV", "formation_energy_in_r2scan_ev": 3.38, "bonds_of_the_added_Nb": "O at 1.91, O at 1.93, O at 2.04, O at 2.11, O at 2.19, O at 2.34 Å", "atoms_with_most_spin": [{"atom": "Nb108", "spin": 0.75}], "unpaired_electrons_tried_in_either_method": [1], "starts": {"HSE06": 1, "r²SCAN": 9}, "largest_force_ev_per_angstrom": 0.042, "relaxed_positions_of_atoms_that_moved_over_0.15_angstrom": {"O38": [6.22, 6.4, 5.43], "O76": [4.47, 4.63, 6.12]}}, {"charge": "−1", "unpaired_electrons": 2, "carriers": "on or beside the defect", "lowest_of_the_charges_tried_at_fermi_levels": "above 4.78 eV", "formation_energy_in_r2scan_ev": 7.33, "correction_included_in_hse06_ev": 0.25, "bonds_of_the_added_Nb": "O at 1.96, O at 2.04, O at 2.07, O at 2.16, O at 2.36, O at 2.43 Å", "atoms_with_most_spin": [{"atom": "Nb108", "spin": 1.43}], "other_minima": [{"uncorrected_energy_over_this_in_hse06_ev": 0.27, "unpaired_electrons": 0}], "unpaired_electrons_tried_in_either_method": [0, 2], "starts": {"HSE06": 2, "r²SCAN": 14}, "largest_force_ev_per_angstrom": 0.058, "relaxed_positions_of_atoms_that_moved_over_0.15_angstrom": {"O38": [6.29, 6.37, 5.39], "O48": [5.73, 9.15, 4.41], "O63": [3.94, 2.14, 6.53], "O76": [4.47, 4.63, 6.09], "Nb108": [6.35, 8.18, 6.13]}}]}